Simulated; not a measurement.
{"title": "Selective deposition: binding and first reactions of SiCl₄ [silicon tetrachloride] on Si₀.₅Ge₀.₅(100)-(2×1), with one H on each dimer atom", "notation": "A star marks what is bound to the surface.", "series": [{"series": "Selective deposition: SiCl₄ [silicon tetrachloride] on each surface", "what_changes": "the surface"}, {"series": "Selective deposition: each precursor on Si₀.₅Ge₀.₅(100)-(2×1), with one H on each dimer atom", "what_changes": "the precursor"}], "method": {"slab": "The slab was cut from the bulk crystal, with 7 atomic layers and an H-capped back. The lowest 2 layers and their H are held. For this record DFT relaxed all but the 32 held atoms of the slab's 80 (Ge₂₈Si₂₈H₂₄), in a periodic cell of 11.07 by 11.07 Å at 90° (1.22 nm²) that is 27.5 Å high.", "dft": "Plane-wave PAW DFT, with a cutoff of 510 eV (around which the plane waves fade out), a 2×2 mesh of k-points shifted from Γ by 0.5 and 0.5 of a step, Gaussian smearing of 0.01 eV and a dipole correction. Each gas is one molecule in a box, at the same cutoff. Structures were converged on r²SCAN+rVV10's own forces, to 0.03 eV/Å unless a doubt says otherwise, by our optimiser, in which a learned potential only chooses the next point. Each energy is then a single point with a search for lower electronic states, magnetic ones included. The values in HSE06-D3(BJ), optB88-vdW, rev-vdW-DF2 and ωB97M-V are such single points on r²SCAN+rVV10's structures, and not those methods' own minima or saddles. ωB97M-V was run only where r²SCAN+rVV10 gives the slab a gap of over 1.2 eV in all the states concerned.", "search_for_poses": "Poses of the whole molecule were proposed by the learned potential PET-MAD-S 1.6.0 and another learned potential, from 208 starts and by brief heating. DFT relaxed 6 of the lowest. The bound state is the lowest that stayed whole, of those and of the reactions' own starts, and a lower one may exist.", "search_for_reactions": "The sorts of reaction were chosen by rule, from the molecule's groups and the face's sites. Each was searched with the potential PET-MAD (PET-MAD-S 1.6, learned from r²SCAN without spin), with D3(BJ) added, from many docked starts at a few sites of each kind and from the lowest poses, by climbing from half-made bonds and by driving them. A second search with a learned potential proposed further paths. DFT followed the likeliest paths of the likeliest sorts, going by their tops and by how firmly their products are held. A product is its own path's, and a lower one may lie at another site. A saddle has a negative curvature in DFT, and was followed down on both sides. No barrier was searched for between the gas, the bound state and a path's own start. A lower path, or another reaction altogether, may exist.", "warnings": "The optimiser's points go through the program's interface for dynamics, which can warn of a trajectory's energy whenever the search jumps to an unrelated structure. A real change of electronic state at a given structure shows against its single point, and is then listed as a doubt.", "states": "All of these are r²SCAN+rVV10's, unless a key names another method. An atom's number is its place in the cell, and a bonded neighbour is any atom within about 1.3 times the sum of the covalent radii, which at a saddle can be a mere contact. Energies count from the surface before the step, with any arriving gas far away. An imaginary wavenumber is from DFT's curvature along a direction that the optimiser's model gave, so its size is a lower limit. Bader's charges are left out where their basins were doubtful, and on a slab with covalent bonds between like atoms, where their signs can mislead. Löwdin's are on another scale, and are too positive by the electrons that their orbitals miss, as their mean shows. A slab's gap and edges are those of the whole thin slab at its k-points, surface states and underside included, so they aren't the material's own. Those points omit Γ, so they can overstate even the slab's gap, and serve only to compare states. Where a molecule has no bound empty level, its LUMO is a state of its box. The dipole is the whole cell's, and is positive where its positive end is on top. Lists of vibrations hold the other atoms still, and so can give a smaller imaginary one. Positions are those of the molecule and the atoms that hold it, with the vacuum along +z."}, "known_errors": ["This method's transition states missed our check against measurements: r²SCAN+rVV10 put 18 of 19, mostly of small molecules on silicon and metals, lower against the gas than experiments do, and was off by 0.38 eV on average (76% of their mean size, or 3.7 decades in a rate at 250 °C), and rev-vdW-DF2 by 0.30 eV (59%). A second check judged r²SCAN+rVV10's mean errors by pass marks that we fixed beforehand. Its measurements are mostly of small molecules, and its desorptions mostly of weakly bound ones, near 200 K. The 55 free-energy barriers to desorption from metals were 22% off, mostly too high, which passes, but is no better than guessing one value for all (rev-vdW-DF2 was 30% off, mostly too low, and misses). Without Au and Ag r²SCAN+rVV10's error is 32%, which would miss. The 31 on bare oxides and graphite were 18% off, which passes (rev-vdW-DF2 was 29% off, and misses). The 20 prefactors of desorption were 1.5 decades off, mostly too high, which only just passes, but is no better than guessing one value for all. The 16 free-energy barriers to a first reaction on metals were 26% off, mostly too low, which misses (rev-vdW-DF2 was 26% off, mostly too low, and misses). The 14 free-energy barriers to a layer's decomposition on metals were 51% off, mostly too high, which misses, and is no better than guessing one value for all (rev-vdW-DF2 was 50% off, and misses). The worst was four times too high, in a perfect layer that left its fragments no free site, and 3 more layers gave no value. The 10 chances that a precursor reacts at a collision were 4.2 decades off, too high in 8, which misses, and is no better than guessing one value for all (rev-vdW-DF2 was 4.0 decades off, too high in 8, and misses). About half of those references are our estimates from the dose that saturates a face, whereas the calculation is for its best site. The 12 chances that H₂ or CH₄ reacts at a collision with a metal were 1.6 decades off, too high in 12, which passes (rev-vdW-DF2 was 1.0 decades off, too high in 10, and passes). The 43 full layers' densities were 27% off, which misses. On metals the outcome was right for 42 of 43 molecules that react on heating, and 18 of 27 that leave whole, which misses. Another 5 of its slowest cases hadn't ended. No rate was checked for a precursor of Mo, Ru or Hf, on a native oxide, or for any precursor on a layer.", "In r²SCAN+rVV10, 39 bound states moved by 0.02 eV on average (1% of the binding), and by 0.2 eV at most. The tops of 34 fastest reactions moved by 0.11 eV (11% of the barrier): four were lower by 0.1 to 0.5 eV, and three were higher, the worst by 0.8 and 1.2 eV. Once a slower reaction's top fell by 0.5 eV, which made it the fastest. Both searches share their potentials and their rules for sites, so they can miss the same path.", "Outside the rates, energies are electronic ones, extrapolated to no smearing, with no zero-point, thermal or entropy terms and no spin–orbit coupling. They hold for this slab and coverage, and the slab's size wasn't varied for this case.", "The face is one ideal slab, without steps, defects or impurities other than any that its description names, and it carries one such molecule in each cell.", "These are calculated steps on ideal slabs, and no forecast of whether or where a film grows, even where the methods agree. A rule that we built on such steps called 22 of 50 published cases of selective deposition rightly (44%), where always saying “no selectivity” gets 25.", "Our H-terminated SiGe(100) is taken to keep all its H, but a dimer's loss of H₂ costs only 1.7 eV on average in r²SCAN+rVV10. So a hot face has some bare dimers, whose reactions are left out, and can outweigh those that are given."], "doubts": ["The alloy is one random arrangement, with each layer half Ge and every dimer Si–Ge, whereas Ge gathers at a real face."], "binding": {"value": {"quantity": "adsorption energy, which is negative where it binds. With its sign turned it's the barrier to desorption, if none lies in the way of adsorption", "eV": {"r²SCAN+rVV10": -0.32, "HSE06-D3(BJ)": -0.49, "optB88-vdW": -0.43, "rev-vdW-DF2": -0.3, "ωB97M-V": -0.43}, "agreement": "The slab's 5 methods with dispersion agree on the sign, and span 0.19 eV, or 59% of r²SCAN+rVV10's value."}, "relaxed_poses_above_the_lowest_in_r²SCAN+rVV10_eV": "0.00, 0.01, 0.01, 0.01, 0.01, 0.01. These are the relaxations' own energies, before any search for a lower magnetic state.", "held_by": "no bond or hydrogen bond, going by distances", "shortest_distances_Å": {"its Si to the face's H": 3.1}, "states": {"the surface alone": {"bonded_neighbours_Å": {"H77": "Si53 1.49", "H80": "Ge56 1.54"}, "loewdin_charges_e": {"H77": -0.05, "H80": -0.01, "mean of all atoms": 0.03}, "gap_eV": {"r²SCAN+rVV10": 1.68, "HSE06-D3(BJ)": 2.07}, "band_edges_from_the_vacuum_eV": {"r²SCAN+rVV10": {"highest_filled": -5.06, "lowest_empty": -3.38}, "HSE06-D3(BJ)": {"highest_filled": -5.27, "lowest_empty": -3.2}}, "dipole_e_Å": 0.01}, "the free molecule": {"bonded_neighbours_Å": {"Si81": "Cl85 2.02, Cl84 2.02, Cl83 2.02, Cl82 2.02", "Cl82": "Si81 2.02"}, "loewdin_charges_e": {"Si81": 1.19, "Cl82": -0.2, "mean of all atoms": 0.08}, "homo_lumo_gap_eV": {"r²SCAN+rVV10": 7.08, "HSE06-D3(BJ)": 7.89}}, "the bound molecule": {"bonded_neighbours_Å": {"H77": "Si53 1.49", "H80": "Ge56 1.53", "Si81": "Cl84 2.02, Cl82 2.02, Cl85 2.03, Cl83 2.03", "Cl82": "Si81 2.02"}, "loewdin_charges_e": {"H77": -0.07, "H80": -0.04, "Si81": 1.16, "Cl82": -0.19, "mean of all atoms": 0.04}, "gap_eV": {"r²SCAN+rVV10": 1.67, "HSE06-D3(BJ)": 2.07}, "dipole_e_Å": 0.03}}, "vibrations": {"method": "r²SCAN+rVV10, harmonic, with imaginary wavenumbers written as negative", "moving_atoms": "Cl4Si", "zero_point_energy_less_the_reactants_eV": 0.01, "wavenumbers_per_cm": [609, 606, 599, 413, 218, 215, 215, 152, 146, 52, 52, 44, 26, 14, 13]}, "positions_Å": "Si53 -0.57 6.08 15.13; Ge56 3.29 2.15 15.14; H77 -0.29 5.74 16.54; H80 2.92 2.43 16.60; Si81 1.41 4.21 18.64; Cl82 0.28 5.44 19.78; Cl83 2.57 5.33 17.42; Cl84 2.59 3.08 19.82; Cl85 0.18 3.00 17.57"}, "reactions": [{"sort": "a swap of its Cl for the hydrogen of the face's Ge–H", "equation": "Ge–H* + SiCl₄ → Ge–Cl* + SiHCl₃", "reacting_bonds": {"where_the_path's_search_began": "at a GeH bonded to two Ge and one Si", "bonds_to_form": ["Ge52–Cl83", "Si81–H76"], "bonds_to_break": ["Ge52–H76"], "bonds_free_to_break_or_stay": ["Si81–Cl83"]}, "outcome": "One saddle was found on the path.", "values": [{"quantity": "barrier, from the bound molecule to the highest saddle", "eV": {"r²SCAN+rVV10": 1.55, "HSE06-D3(BJ)": 1.48, "optB88-vdW": 1.36, "rev-vdW-DF2": 1.36, "ωB97M-V": 1.72}, "agreement": "The slab's 5 methods with dispersion span 0.36 eV, or 23% of r²SCAN+rVV10's value."}, {"quantity": "energy of the highest saddle, from the reactants apart", "eV": {"r²SCAN+rVV10": 1.23, "HSE06-D3(BJ)": 0.99, "optB88-vdW": 0.93, "rev-vdW-DF2": 1.06, "ωB97M-V": 1.29}, "agreement": "The slab's 5 methods with dispersion agree on the sign, and span 0.36 eV, or 29% of r²SCAN+rVV10's value."}, {"quantity": "reaction energy with all the products on the surface, from the reactants apart", "eV": {"r²SCAN+rVV10": -0.22, "HSE06-D3(BJ)": -0.42, "optB88-vdW": -0.45, "rev-vdW-DF2": -0.29, "ωB97M-V": -0.29}, "agreement": "The slab's 5 methods with dispersion agree on the sign, and span 0.23 eV, or 105% of r²SCAN+rVV10's value."}, {"quantity": "reaction energy with the by-product in the gas, from the reactants apart", "eV": {"r²SCAN+rVV10": 0.09, "HSE06-D3(BJ)": 0.02, "optB88-vdW": -0.05, "rev-vdW-DF2": 0.0, "ωB97M-V": 0.1}, "agreement": "The slab's 5 methods with dispersion disagree on the sign, and span 0.15 eV, about a value near zero."}, {"quantity": "desorption energy of the by-product, which includes the surface's relaxation afterwards, with no barrier searched for", "eV": {"r²SCAN+rVV10": 0.31, "HSE06-D3(BJ)": 0.43, "optB88-vdW": 0.41, "rev-vdW-DF2": 0.29, "ωB97M-V": 0.39}, "agreement": "The slab's 5 methods with dispersion agree on the sign, and span 0.14 eV, or 45% of r²SCAN+rVV10's value."}], "states": [{"state": "the path's start", "is": "a minimum", "energy_eV": -0.31, "lengths_Å": {"Ge52–Cl83": 4.8, "Si81–H76": 3.09, "Ge52–H76": 1.53, "Si81–Cl83": 2.02}, "bonded_neighbours_Å": {"Ge52": "H76 1.53, Si49 2.44, Ge44 2.44, Ge45 2.45", "H76": "Ge52 1.53", "Si81": "Cl83 2.02, Cl84 2.02, Cl85 2.03, Cl82 2.03", "Cl83": "Si81 2.02"}, "loewdin_charges_e": {"Ge52": 0.08, "H76": -0.04, "Si81": 1.17, "Cl83": -0.19, "mean of all atoms": 0.04}, "gap_eV": {"r²SCAN+rVV10": 1.68, "HSE06-D3(BJ)": 2.07}, "dipole_e_Å": 0.03}, {"state": "the saddle", "is": "a saddle", "energy_eV": 1.23, "lengths_Å": {"Ge52–Cl83": 2.54, "Si81–H76": 1.55, "Ge52–H76": 2.0, "Si81–Cl83": 2.22}, "angles_deg": {"H76–Ge52–Cl83": 66, "Si81–Cl83–Ge52": 84, "Ge52–H76–Si81": 128, "Cl83–Si81–H76": 82}, "imaginary_wavenumber_per_cm": 127, "bonded_neighbours_Å": {"Ge52": "Ge44 2.45, Ge45 2.45, Si49 2.48, Cl83 2.54", "H76": "Si81 1.55", "Si81": "H76 1.55, Cl84 2.09, Cl85 2.10, Cl82 2.10, Cl83 2.22", "Cl83": "Si81 2.22, Ge52 2.54"}, "loewdin_charges_e": {"Ge52": 0.27, "H76": -0.16, "Si81": 1.04, "Cl83": -0.17, "mean of all atoms": 0.04}, "gap_eV": {"r²SCAN+rVV10": 1.5, "HSE06-D3(BJ)": 1.92}, "dipole_e_Å": -0.59}, {"state": "the path's end", "is": "a minimum", "energy_eV": -0.22, "lengths_Å": {"Ge52–Cl83": 2.19, "Si81–H76": 1.47, "Ge52–H76": 4.48, "Si81–Cl83": 4.1}, "bonded_neighbours_Å": {"Ge52": "Cl83 2.19, Ge44 2.44, Ge45 2.45, Si49 2.46", "H76": "Si81 1.47", "Si81": "H76 1.47, Cl85 2.03, Cl84 2.03, Cl82 2.04", "Cl83": "Ge52 2.19"}, "loewdin_charges_e": {"Ge52": 0.29, "H76": -0.1, "Si81": 1.06, "Cl83": -0.27, "mean of all atoms": 0.04}, "gap_eV": {"r²SCAN+rVV10": 1.65, "HSE06-D3(BJ)": 2.05}, "dipole_e_Å": -0.31}, {"state": "the surface after the step", "is": "a minimum", "lengths_Å": {"Ge52–Cl83": 2.19}, "bonded_neighbours_Å": {"Ge52": "Cl83 2.19, Ge44 2.44, Ge45 2.45, Si49 2.46", "Cl83": "Ge52 2.19"}, "loewdin_charges_e": {"Ge52": 0.29, "Cl83": -0.27, "mean of all atoms": 0.03}, "gap_eV": {"r²SCAN+rVV10": 1.66, "HSE06-D3(BJ)": 2.05}, "band_edges_from_the_vacuum_eV": {"r²SCAN+rVV10": {"highest_filled": -5.39, "lowest_empty": -3.73}, "HSE06-D3(BJ)": {"highest_filled": -5.61, "lowest_empty": -3.56}}, "dipole_e_Å": -0.22}, {"state": "the leaving gas", "is": "a molecule of SiHCl₃", "lengths_Å": {"Si81–H76": 1.47}, "bonded_neighbours_Å": {"H76": "Si81 1.47", "Si81": "H76 1.47, Cl85 2.03, Cl82 2.03, Cl84 2.03"}, "loewdin_charges_e": {"H76": -0.08, "Si81": 1.09, "mean of all atoms": 0.07}, "homo_lumo_gap_eV": {"r²SCAN+rVV10": 7.45, "HSE06-D3(BJ)": 8.21}}], "vibrations_at_its_top": {"method": "r²SCAN+rVV10, harmonic, with imaginary wavenumbers written as negative", "moving_atoms": "H2Cl4GeSi2", "zero_point_energy_less_the_reactants_eV": 0.02, "wavenumbers_per_cm": [2176, 1712, 1071, 971, 621, 603, 524, 504, 441, 349, 320, 299, 276, 270, 225, 224, 218, 160, 125, 94, 90, 72, 70, 44, 37, 25, -123]}, "positions_Å": {"the saddle": "Ge44 6.80 1.39 13.93; Ge45 9.67 4.27 13.86; Si49 5.99 5.15 15.06; Ge52 7.72 3.36 15.04; H76 8.98 2.13 15.99; Si81 9.16 1.92 17.51; Cl82 8.49 -0.05 17.21; Cl83 7.60 3.50 17.58; Cl84 9.21 1.81 19.60; Cl85 11.13 2.60 17.28", "the surface after the step": "Ge44 6.82 1.41 13.92; Ge45 9.66 4.25 13.84; Si49 6.05 5.09 15.11; Ge52 7.76 3.33 15.09; Cl83 8.34 2.85 17.15"}}, {"sort": "a swap of its Cl for the hydrogen of the face's Si–H", "equation": "Si–H* + SiCl₄ → Si–Cl* + SiHCl₃", "reacting_bonds": {"where_the_path's_search_began": "at a SiH bonded to three Ge", "bonds_to_form": ["Si53–Cl83", "Si81–H77"], "bonds_to_break": ["Si53–H77"], "bonds_free_to_break_or_stay": ["Si81–Cl83"]}, "outcome": "One saddle was found on the path.", "values": [{"quantity": "barrier, from the bound molecule to the highest saddle", "eV": {"r²SCAN+rVV10": 1.58, "HSE06-D3(BJ)": 1.51, "optB88-vdW": 1.5, "rev-vdW-DF2": 1.46, "ωB97M-V": 1.75}, "agreement": "The slab's 5 methods with dispersion span 0.29 eV, or 18% of r²SCAN+rVV10's value."}, {"quantity": "energy of the highest saddle, from the reactants apart", "eV": {"r²SCAN+rVV10": 1.26, "HSE06-D3(BJ)": 1.03, "optB88-vdW": 1.07, "rev-vdW-DF2": 1.16, "ωB97M-V": 1.32}, "agreement": "The slab's 5 methods with dispersion agree on the sign, and span 0.29 eV, or 23% of r²SCAN+rVV10's value."}, {"quantity": "reaction energy with all the products on the surface, from the reactants apart", "eV": {"r²SCAN+rVV10": -0.4, "HSE06-D3(BJ)": -0.59, "optB88-vdW": -0.58, "rev-vdW-DF2": -0.43, "ωB97M-V": -0.49}, "agreement": "The slab's 5 methods with dispersion agree on the sign, and span 0.19 eV, or 47% of r²SCAN+rVV10's value."}, {"quantity": "reaction energy with the by-product in the gas, from the reactants apart", "eV": {"r²SCAN+rVV10": -0.08, "HSE06-D3(BJ)": -0.15, "optB88-vdW": -0.16, "rev-vdW-DF2": -0.13, "ωB97M-V": -0.1}, "agreement": "The slab's 5 methods with dispersion agree on the sign, and span 0.08 eV, about a value near zero."}, {"quantity": "desorption energy of the by-product, which includes the surface's relaxation afterwards, with no barrier searched for", "eV": {"r²SCAN+rVV10": 0.32, "HSE06-D3(BJ)": 0.45, "optB88-vdW": 0.42, "rev-vdW-DF2": 0.3, "ωB97M-V": 0.39}, "agreement": "The slab's 5 methods with dispersion agree on the sign, and span 0.15 eV, or 47% of r²SCAN+rVV10's value."}], "states": [{"state": "the saddle", "is": "a saddle", "energy_eV": 1.26, "lengths_Å": {"Si53–Cl83": 2.36, "Si81–H77": 1.59, "Si53–H77": 1.83, "Si81–Cl83": 2.23}, "angles_deg": {"H77–Si53–Cl83": 71, "Si81–Cl83–Si53": 84, "Si53–H77–Si81": 128, "Cl83–Si81–H77": 78}, "imaginary_wavenumber_per_cm": 108, "bonded_neighbours_Å": {"Si53": "H77 1.83, Cl83 2.36, Ge46 2.39, Ge45 2.41, Ge50 2.49", "H77": "Si81 1.59, Si53 1.83", "Si81": "H77 1.59, Cl82 2.08, Cl85 2.08, Cl84 2.09, Cl83 2.23", "Cl83": "Si81 2.23, Si53 2.36"}, "loewdin_charges_e": {"Si53": 0.39, "H77": -0.16, "Si81": 1.05, "Cl83": -0.12, "mean of all atoms": 0.04}, "gap_eV": {"r²SCAN+rVV10": 1.6, "HSE06-D3(BJ)": 2.01}, "dipole_e_Å": -0.35}, {"state": "the path's end", "is": "a minimum", "energy_eV": -0.4, "lengths_Å": {"Si53–Cl83": 2.08, "Si81–H77": 1.47, "Si53–H77": 4.4, "Si81–Cl83": 4.08}, "bonded_neighbours_Å": {"Si53": "Cl83 2.08, Ge46 2.38, Ge45 2.39, Ge50 2.45", "H77": "Si81 1.47", "Si81": "H77 1.47, Cl82 2.03, Cl84 2.03, Cl85 2.04", "Cl83": "Si53 2.08"}, "loewdin_charges_e": {"Si53": 0.43, "H77": -0.1, "Si81": 1.06, "Cl83": -0.24, "mean of all atoms": 0.04}, "gap_eV": {"r²SCAN+rVV10": 1.65, "HSE06-D3(BJ)": 2.05}, "dipole_e_Å": -0.23}, {"state": "the surface after the step", "is": "a minimum", "lengths_Å": {"Si53–Cl83": 2.08}, "bonded_neighbours_Å": {"Si53": "Cl83 2.08, Ge46 2.38, Ge45 2.39, Ge50 2.45", "Cl83": "Si53 2.08"}, "loewdin_charges_e": {"Si53": 0.44, "Cl83": -0.24, "mean of all atoms": 0.03}, "gap_eV": {"r²SCAN+rVV10": 1.66, "HSE06-D3(BJ)": 2.05}, "band_edges_from_the_vacuum_eV": {"r²SCAN+rVV10": {"highest_filled": -5.25, "lowest_empty": -3.59}, "HSE06-D3(BJ)": {"highest_filled": -5.47, "lowest_empty": -3.41}}, "dipole_e_Å": -0.11}]}, {"sort": "exchange of its Cl with the face's Ge–H", "equation": "Ge–H* + SiCl₄ → Ge–SiCl₃* + HCl", "reacting_bonds": {"where_the_path's_search_began": "at a GeH bonded to one Ge and two Si, with that group's own hydrogen", "bonds_to_form": ["H78–Cl85", "Si81–Ge54"], "bonds_to_break": ["Ge54–H78", "Si81–Cl85"]}, "outcome": "Two saddles were found on the path.", "doubts": ["Some of these results are doubtful; see the notes after them."], "values": [{"quantity": "barrier, from the bound molecule to the highest saddle", "eV": {"r²SCAN+rVV10": 1.88, "HSE06-D3(BJ)": 1.87, "optB88-vdW": 1.68, "rev-vdW-DF2": 1.67}, "agreement": "The slab's 4 methods with dispersion span 0.21 eV, or 11% of r²SCAN+rVV10's value."}, {"quantity": "energy of the highest saddle, from the reactants apart", "eV": {"r²SCAN+rVV10": 1.56, "HSE06-D3(BJ)": 1.39, "optB88-vdW": 1.25, "rev-vdW-DF2": 1.37}, "agreement": "The slab's 4 methods with dispersion agree on the sign, and span 0.31 eV, or 20% of r²SCAN+rVV10's value."}, {"quantity": "reaction energy with all the products on the surface, from the reactants apart", "eV": {"r²SCAN+rVV10": 0.14, "HSE06-D3(BJ)": -0.17, "optB88-vdW": -0.07, "rev-vdW-DF2": 0.06}, "agreement": "The slab's 4 methods with dispersion disagree on the sign, and span 0.31 eV, or 221% of r²SCAN+rVV10's value."}, {"quantity": "reaction energy with the by-product in the gas, from the reactants apart", "eV": {"r²SCAN+rVV10": 0.31, "HSE06-D3(BJ)": 0.03, "optB88-vdW": 0.14, "rev-vdW-DF2": 0.21}, "agreement": "The slab's 4 methods with dispersion agree on the sign, and span 0.28 eV, or 90% of r²SCAN+rVV10's value."}, {"quantity": "desorption energy of the by-product, which includes the surface's relaxation afterwards, with no barrier searched for", "eV": {"r²SCAN+rVV10": 0.17, "HSE06-D3(BJ)": 0.19, "optB88-vdW": 0.21, "rev-vdW-DF2": 0.15}, "agreement": "The slab's 4 methods with dispersion agree on the sign, and span 0.06 eV, or 35% of r²SCAN+rVV10's value."}], "notes": ["Where two minima follow each other on the path, the saddle between them wasn't located. They can differ in conformation or in bonding."], "states": [{"state": "saddle 2", "is": "a saddle", "energy_eV": 1.56, "lengths_Å": {"H78–Cl85": 1.92, "Si81–Ge54": 2.86, "Ge54–H78": 1.9, "Si81–Cl85": 3.04}, "angles_deg": {"Ge54–H78–Cl85": 133, "Si81–Cl85–H78": 28, "H78–Ge54–Si81": 32, "Cl85–Si81–Ge54": 73}, "imaginary_wavenumber_per_cm": 540, "bonded_neighbours_Å": {"Ge54": "H78 1.90, Si43 2.40, Si55 2.46, Si81 2.86, Ge46 2.43", "H78": "Si81 1.62, Ge54 1.90", "Si81": "H78 1.62, Cl84 2.02, Cl83 2.02, Cl82 2.05, Ge54 2.86", "Cl85": "none"}, "loewdin_charges_e": {"Ge54": 0.11, "H78": 0.04, "Si81": 1.04, "Cl85": -0.51, "mean of all atoms": 0.04}, "gap_eV": {"r²SCAN+rVV10": 1.39, "HSE06-D3(BJ)": 1.8}, "dipole_e_Å": -0.2}, {"state": "the path's end", "is": "a minimum", "energy_eV": 0.14, "lengths_Å": {"H78–Cl85": 1.29, "Si81–Ge54": 2.37, "Ge54–H78": 4.08, "Si81–Cl85": 4.0}, "bonded_neighbours_Å": {"Ge54": "Si81 2.37, Si43 2.41, Si55 2.46, Ge46 2.45", "H78": "Cl85 1.29", "Si81": "Cl83 2.05, Cl82 2.05, Cl84 2.08, Ge54 2.37", "Cl85": "H78 1.29"}, "loewdin_charges_e": {"Ge54": -0.1, "H78": 0.24, "Si81": 0.92, "Cl85": -0.2, "mean of all atoms": 0.03}, "gap_eV": {"r²SCAN+rVV10": 1.68, "HSE06-D3(BJ)": 2.08}, "dipole_e_Å": -0.16}, {"state": "the surface after the step", "is": "a minimum", "lengths_Å": {"Si81–Ge54": 2.36}, "bonded_neighbours_Å": {"Ge54": "Si81 2.36, Si43 2.40, Si55 2.45, Ge46 2.45", "Si81": "Cl84 2.05, Cl82 2.05, Cl83 2.05, Ge54 2.36"}, "loewdin_charges_e": {"Ge54": -0.11, "Si81": 0.94, "mean of all atoms": 0.03}, "gap_eV": {"r²SCAN+rVV10": 1.68, "HSE06-D3(BJ)": 2.08}, "band_edges_from_the_vacuum_eV": {"r²SCAN+rVV10": {"highest_filled": -5.38, "lowest_empty": -3.7}, "HSE06-D3(BJ)": {"highest_filled": -5.61, "lowest_empty": -3.54}}, "dipole_e_Å": -0.2}], "notes_on_the_results": {"doubts": ["By intermediate 1, H78–Si81 formed, and Ge38–Ge46 parted too. The energies include that."]}}], "other_sorts_that_were_searched": [{"sort": "exchange of its Cl with the face's Si–H", "equation": "Si–H* + SiCl₄ → Si–SiCl₃* + HCl", "outcome": "The potential ranked it behind those above, so DFT didn't follow it."}, {"sort": "scission of its Si–Cl bond", "equation": "SiCl₄ → SiCl₃* + Cl*", "outcome": "The potential ranked it behind those above, so DFT didn't follow it."}], "rates": {"about": "Rates are by transition-state theory, from each named method's energies on r²SCAN+rVV10's structures, with a value for each temperature. The spread is the range of the methods' logarithms. rev-vdW-DF2 and optB88-vdW are close kin, so their agreement shows little. Gases are ideal, with their translation, rigid rotation, symmetry number and spin. Calculated vibrations are r²SCAN+rVV10's harmonic ones, of the whole molecule and of the surface's light atoms that it engages. A small imaginary one counts as real, and any under 50 cm⁻¹ is raised to that. Estimated vibrations come from a rule of ours, which turns a gas's rigid motions into soft vibrations and is fitted to calculated ones, so their prefactors are only typical ones. On 919 calculated states, most of them outside that fit, it misses the free energy's thermal part by 12% on average (about 13-fold in a rate at 280 °C), and by far more with bulky ligands, so it's shifted to match a like calculated state where there is one. Every site is taken to cover 0.2 nm², to match the calculated one, to ignore its neighbours and to trap each molecule that strikes it while it's empty. Desorption follows from that by detailed balance. “At once” marks a constant over kT/h, about 10¹³ s⁻¹, where this theory fails and no spread is given. A reaction's rate is how fast an unreacted site is converted for good, if that were its only reaction. A product can fall back until its by-product leaves, or until a further step uses it up, which is assumed to take a second. Only the time that a site spends unreacted is counted, so a rate can exceed that step's. The rate includes the wait for a molecule, so it can't exceed the collisions, and methods that all reach that limit may still differ on the barrier. Tunnelling, other conformers and a weakly bound molecule's free gliding are left out, so the spread isn't the whole error. These are single steps on an ideal face, and not rates of growth.", "celsius": [150, 250, 350, 450], "gas_pressure_Pa": 10, "log10_collisions_with_a_site_per_second": [4.3, 4.2, 4.2, 4.2], "the_whole_molecule": {"vibrations": "calculated", "entropy_of_adsorption_J_per_mol_K_at_250_C_and_1_bar": -145, "desorption": {"log10_rate_constant_per_second": {"r²SCAN+rVV10": ["at once", "at once", "at once", "at once"], "rev-vdW-DF2": ["at once", "at once", "at once", "at once"], "optB88-vdW": [11.8, 12.5, 13.0, "at once"], "HSE06-D3(BJ)": [11.2, 12.0, 12.6, 13.0], "ωB97M-V": [11.8, 12.6, 13.1, "at once"]}}, "log10_share_of_sites_taken_if_it_did_not_react": {"r²SCAN+rVV10": [-8.8, -9.4, -9.7, -10.0], "rev-vdW-DF2": [-9.1, -9.6, -9.9, -10.1], "optB88-vdW": [-7.5, -8.3, -8.8, -9.2], "HSE06-D3(BJ)": [-6.9, -7.8, -8.4, -8.8], "ωB97M-V": [-7.6, -8.3, -8.9, -9.2], "spread": [2.2, 1.8, 1.5, 1.3]}}, "reactions": [{"equation": "Ge–H* + SiCl₄ → Ge–Cl* + SiHCl₃", "vibrations": "calculated", "over_its_transition_state_from_the_bound_molecule": {"log10_prefactor_per_second_at_250_C": 12.2, "arrhenius_activation_energy_eV_at_250_C": {"r²SCAN+rVV10": 1.55, "rev-vdW-DF2": 1.36, "optB88-vdW": 1.36, "HSE06-D3(BJ)": 1.48, "ωB97M-V": 1.72}, "log10_rate_constant_per_second": {"r²SCAN+rVV10": [-6.3, -2.8, -0.4, 1.4], "rev-vdW-DF2": [-4.1, -1.0, 1.1, 2.7], "optB88-vdW": [-4.1, -1.0, 1.1, 2.7], "HSE06-D3(BJ)": [-5.5, -2.1, 0.2, 1.8], "ωB97M-V": [-8.3, -4.4, -1.8, 0.2], "spread": [4.2, 3.4, 2.9, 2.5]}}, "log10_reverse_rate_constant_per_second": {"r²SCAN+rVV10": [-5.5, -2.2, 0.0, 1.6], "rev-vdW-DF2": [-4.3, -1.3, 0.8, 2.3], "optB88-vdW": [-4.7, -1.6, 0.5, 2.1], "HSE06-D3(BJ)": [-5.0, -1.8, 0.3, 1.9], "ωB97M-V": [-7.0, -3.5, -1.1, 0.7], "spread": [2.7, 2.2, 1.9, 1.6]}, "desorption_of_its_by_product": {"log10_rate_constant_per_second": {"r²SCAN+rVV10": ["at once", "at once", "at once", "at once"], "rev-vdW-DF2": ["at once", "at once", "at once", "at once"], "optB88-vdW": [12.4, "at once", "at once", "at once"], "HSE06-D3(BJ)": [12.1, 12.9, "at once", "at once"], "ωB97M-V": [12.7, "at once", "at once", "at once"]}}, "log10_chance_that_a_colliding_molecule_reacts_before_it_leaves": {"r²SCAN+rVV10": [-19.4, -16.4, -14.3, -12.8], "rev-vdW-DF2": [-17.5, -14.8, -13.0, -11.6], "optB88-vdW": [-15.9, -13.5, -11.9, -10.7], "HSE06-D3(BJ)": [-16.6, -14.1, -12.4, -11.1], "ωB97M-V": [-20.2, -17.0, -14.8, -13.2], "spread": [4.3, 3.5, 2.9, 2.5]}, "log10_rate_per_site_per_second_if_it_were_the_only_reaction": {"r²SCAN+rVV10": [-15.1, -12.2, -10.1, -8.6], "rev-vdW-DF2": [-13.2, -10.6, -8.8, -7.4], "optB88-vdW": [-11.6, -9.3, -7.7, -6.5], "HSE06-D3(BJ)": [-12.3, -9.9, -8.2, -7.0], "ωB97M-V": [-15.9, -12.8, -10.6, -9.0], "spread": [4.3, 3.5, 2.9, 2.5]}}, {"equation": "Si–H* + SiCl₄ → Si–Cl* + SiHCl₃", "vibrations": "calculated and estimated", "over_its_transition_state_from_the_bound_molecule": {"log10_prefactor_per_second_at_250_C": 12.0, "log10_rate_constant_per_second": {"r²SCAN+rVV10": [-6.8, -3.2, -0.8, 1.0], "rev-vdW-DF2": [-5.3, -2.0, 0.3, 1.9], "optB88-vdW": [-5.8, -2.4, -0.1, 1.6], "HSE06-D3(BJ)": [-5.9, -2.5, -0.2, 1.5], "ωB97M-V": [-8.7, -4.8, -2.1, -0.1], "spread": [3.4, 2.8, 2.4, 2.0]}}, "log10_rate_per_site_per_second_if_it_were_the_only_reaction": {"r²SCAN+rVV10": [-15.6, -12.6, -10.5, -9.0], "rev-vdW-DF2": [-14.4, -11.6, -9.6, -8.2], "optB88-vdW": [-13.3, -10.7, -8.9, -7.6], "HSE06-D3(BJ)": [-12.8, -10.3, -8.6, -7.3], "ωB97M-V": [-16.3, -13.1, -10.9, -9.3], "spread": [3.5, 2.8, 2.3, 2.0]}}, {"equation": "Ge–H* + SiCl₄ → Ge–SiCl₃* + HCl", "vibrations": "calculated and estimated", "over_its_transition_state_from_the_bound_molecule": {"log10_prefactor_per_second_at_250_C": 12.2, "log10_rate_constant_per_second": {"r²SCAN+rVV10": [-9.6, -5.4, -2.6, -0.6], "rev-vdW-DF2": [-7.1, -3.4, -0.9, 0.9], "optB88-vdW": [-7.2, -3.5, -1.0, 0.8], "HSE06-D3(BJ)": [-9.6, -5.4, -2.6, -0.6], "spread": [2.5, 2.0, 1.7, 1.5]}}, "log10_rate_per_site_per_second_if_it_were_the_only_reaction": {"r²SCAN+rVV10": [-18.4, -14.8, -12.3, -10.5], "rev-vdW-DF2": [-16.2, -13.0, -10.8, -9.2], "optB88-vdW": [-14.7, -11.8, -9.8, -8.4], "HSE06-D3(BJ)": [-16.4, -13.2, -11.0, -9.3], "spread": [3.7, 3.0, 2.5, 2.1]}}]}, "run_times": ["placing of the adsorbate's starts, by geometry alone: 3 s on 4 vCPUs (AMD EPYC).", "relaxations with a learned potential, and not DFT, 2 runs (85 atoms): 1 to 24 s each on one shared H100.", "anneals by molecular dynamics, and relaxations with a learned potential, and not DFT, 4 runs (80 to 85 atoms): 30 to 45 s each on one shared H100.", "search for poses with the learned potential PET-MAD-S 1.6.0 and D3 (85 atoms): 961 s on 16 vCPUs (AMD EPYC).", "r²SCAN+rVV10 relaxation, with the learned potential PET-MAD choosing the steps, 14 runs (80 to 85 atoms): 46 to 159 s each on 16 vCPUs (AMD EPYC, Intel Xeon).", "r²SCAN+rVV10 single point, with a search for lower electronic states, 21 runs (80 to 85 atoms): 82 to 546 s each on 16 vCPUs (AMD EPYC, Intel Xeon).", "r²SCAN+rVV10 relaxation of a molecule in the DFT code, with the learned potential PET-MAD choosing the steps, 4 runs (2 to 5 atoms): 15 to 122 s each on 8 vCPUs (AMD EPYC, Intel Xeon).", "r²SCAN+rVV10 single point of a molecule in the DFT code, with a search for lower electronic states, 4 runs (2 to 5 atoms): 18 to 99 s each on 8 vCPUs (AMD EPYC, Intel Xeon).", "search for the step's paths with the learned potential PET-MAD and D3(BJ), 5 runs (85 atoms): 459 to 5,053 s each on 16 vCPUs (AMD EPYC, Intel Xeon).", "first guesses at the step's saddles with the learned potential PET-MAD and D3(BJ), 5 runs (85 atoms): 168 to 295 s each on 16 vCPUs (Intel Xeon).", "searches for saddles and their ends with a learned potential, and not DFT, 14 runs (85 atoms): 16 to 427 s each on one shared H100.", "turning groups about their bonds, with no energies, 4 runs: 2 to 4 s each on 4 vCPUs (Intel Xeon).", "checks of the proposed structures with the learned potential PET-MAD and D3(BJ), 4 runs (85 atoms): 47 to 75 s each on 8 vCPUs (AMD EPYC).", "r²SCAN+rVV10 search for saddles and their ends in the DFT code, with the learned potential PET-MAD choosing the steps, 3 runs (85 atoms): 1,168 to 2,275 s each on 32 vCPUs (Intel Xeon).", "rev-vdW-DF2 single point of a molecule in the DFT code, with a search for lower electronic states, 4 runs (2 to 5 atoms): 26 to 67 s each on 8 vCPUs (AMD EPYC, Intel Xeon).", "optB88-vdW single point of a molecule in the DFT code, with a search for lower electronic states, 4 runs (2 to 5 atoms): 21 to 68 s each on 8 vCPUs (AMD EPYC, Intel Xeon).", "HSE06-D3(BJ) single point of a molecule in the DFT code, with a search for lower electronic states, 4 runs (2 to 5 atoms): 29 to 77 s each on 8 vCPUs (AMD EPYC, Intel Xeon).", "ωB97M-V single point of a molecule in the DFT code, with a search for lower electronic states, 3 runs (5 atoms): 85 to 301 s each on 8 vCPUs (AMD EPYC, Intel Xeon).", "rev-vdW-DF2 single point, with a search for lower electronic states, 2 runs (80 to 85 atoms): 60 to 112 s each on 16 vCPUs (AMD EPYC).", "optB88-vdW single point, with a search for lower electronic states, 2 runs (80 to 85 atoms): 61 to 117 s each on 16 vCPUs (AMD EPYC).", "HSE06-D3(BJ) single point, with a search for lower electronic states, 2 runs (80 to 85 atoms): 324 to 1,282 s each on 16 vCPUs (AMD EPYC, Intel Xeon).", "ωB97M-V single point, with a search for lower electronic states, 2 runs (80 to 85 atoms): 1,348 to 2,390 s each on 16 vCPUs (AMD EPYC).", "rev-vdW-DF2 single points on 4 structures in the DFT code, with a search for lower electronic states, 2 runs (85 atoms): 310 to 1,174 s each on 16 vCPUs (Intel Xeon).", "optB88-vdW single points on 4 structures in the DFT code, with a search for lower electronic states, 2 runs (85 atoms): 390 to 504 s each on 16 vCPUs (Intel Xeon).", "HSE06-D3(BJ) single points on 4 structures in the DFT code, with a search for lower electronic states, 2 runs (85 atoms): 3,035 to 6,354 s each on 16 vCPUs (AMD EPYC, Intel Xeon).", "ωB97M-V single points on 4 structures in the DFT code, with a search for lower electronic states, 2 runs (85 atoms): 10,391 to 19,771 s each on 16 vCPUs (Intel Xeon).", "rev-vdW-DF2 single points on 5 structures in the DFT code, with a search for lower electronic states (85 atoms): 804 s on 16 vCPUs (Intel Xeon).", "optB88-vdW single points on 5 structures in the DFT code, with a search for lower electronic states (85 atoms): 379 s on 16 vCPUs (AMD EPYC).", "HSE06-D3(BJ) single points on 5 structures in the DFT code, with a search for lower electronic states (85 atoms): 6,410 s on 16 vCPUs (Intel Xeon).", "r²SCAN+rVV10 force constants by finite differences in the DFT code, 8 runs (80 to 85 atoms): 80 to 5,002 s each on 16 vCPUs (AMD EPYC, Intel Xeon).", "r²SCAN+rVV10 force constants by finite differences in the DFT code, 2 runs (5 atoms): 88 to 332 s each on 8 vCPUs (AMD EPYC, Intel Xeon)."]}